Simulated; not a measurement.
{"material": "amorphous LuTaO₄ on Ge", "family": "amorphous insulators on silicon, germanium and other cubic channels", "design": {"channel": "Ge", "host": "Lu", "guest": "Ta", "share": 0.5, "nitrogen": 0}, "what": "one cell of amorphous LuTaO₄", "formula": "Lu16Ta16O64", "method": "Quenched from the melt with the learned potential PET-MAD, which also gave the vibrations, and relaxed with its cell in r²SCAN (our DFT code). The gap with vibrations is from one snapshot, so its difference from the gap at rest is noisy. A gap is at Γ. It passes over one filled level for every 20 anions, and up to as many empty ones that are spread over fewer than ten atoms. The optical permittivity is from r²SCAN in VASP.", "check_against_measurements": {"summary": "This method failed its check, against internal photoemission from one group on 12 channels and photoemission from seven groups on silicon. Between channels, a change in the insulator's conduction edge over the channel's valence edge was 0.68 eV off (root mean square), where 0.5 was allowed and predicting no change gives 0.70. A change of insulator was 0.69 eV off for electrons, against 0.64, and 0.87 for holes, against 0.92. Without silica, both were about twice as far off as predicting no change. Against internal photoemission, the conduction edges of insulators other than silica lay 0.5 eV too low on silicon, on average, and 0.5 eV too high on germanium. Barriers for holes were 0.7 eV too high on average, and Al₂O₃'s and HfO₂'s on silicon 0.9 to 2.3 eV too high. Nine of the alloy channels weren't compared, SiGe among them. The channel's gap, which the barrier for electrons subtracts, is unchecked, as are the density, the permittivity and the bonds.", "properties": {}}, "caveats": ["By our own rule, a cell is partly crystallised if its cations' strongest Bragg peak is over half a perfect crystal's. Glassy ones have 0.15 to 0.4 of it, and some lie between.", "The hybrid's gaps of these glasses can miss those of real films by about 2 eV either way. Silica's is 9.9 eV against a measured 8.9 (Afanas'ev and Stesmans, 2000)."], "quench_ps": 13.8, "partly_crystallised": false, "density_g_cm3": 8.523, "optical_permittivity_zz": 3.912, "gap_ev": {"r2scan": 4.107, "hse06": 5.264, "dielectric_dependent_pbe0": 6.086, "dielectric_dependent_pbe0_with_vibrations": 5.738}, "cations": {"Lu": {"anions_around": 6.688, "median_bond_angstrom": 2.252}, "Ta": {"anions_around": 5.875, "median_bond_angstrom": 1.97}}, "largest_force_left_ev_angstrom": 0.066, "structure_from_learned_potential": {"lattice_angstrom": [[11.002, 0.0, 0.0], [0.0, 11.002, 0.0], [0.0, 0.0, 11.002]], "sites_fractional": [["O", 0.9886, 0.6085, 0.9031], ["Ta", 0.3709, 0.0751, 0.3609], ["O", 0.9491, 0.8983, 0.898], ["O", 0.6667, 0.7061, 0.862], ["Ta", 0.0316, 0.3406, 0.7713], ["Ta", 0.0254, 0.8551, 0.0481], ["O", 0.1699, 0.7845, 0.9452], ["O", 0.3798, 0.8632, 0.0303], ["O", 0.2814, 0.976, 0.2522], ["O", 0.6295, 0.7449, 0.1963], ["Lu", 0.6359, 0.0858, 0.0749], ["O", 0.7744, 0.8026, 0.4134], ["Ta", 0.7856, 0.79, 0.216], ["O", 0.2271, 0.0981, 0.4524], ["Ta", 0.2511, 0.3939, 0.0072], ["Lu", 0.4068, 0.6597, 0.5835], ["Lu", 0.0901, 0.026, 0.2928], ["O", 0.7853, 0.1726, 0.9694], ["Lu", 0.6041, 0.8739, 0.5319], ["O", 0.1193, 0.9914, 0.0799], ["O", 0.9514, 0.3627, 0.2971], ["Lu", 0.3161, 0.0411, 0.0669], ["O", 0.1323, 0.3138, 0.9122], ["O", 0.7856, 0.1833, 0.6813], ["O", 0.323, 0.6993, 0.233], ["O", 0.9982, 0.6455, 0.4694], ["O", 0.9683, 0.4043, 0.6163], ["O", 0.1084, 0.8651, 0.4085], ["O", 0.844, 0.6266, 0.2696], ["O", 0.72, 0.9709, 0.2333], ["Lu", 0.1538, 0.6922, 0.3308], ["O", 0.2404, 0.9323, 0.6433], ["O", 0.7661, 0.8868, 0.7291], ["O", 0.3407, 0.2406, 0.0367], ["O", 0.9446, 0.8998, 0.2024], ["O", 0.7081, 0.2241, 0.2674], ["O", 0.9876, 0.9468, 0.6202], ["O", 0.6095, 0.3163, 0.5601], ["Ta", 0.725, 0.3315, 0.9499], ["Ta", 0.4239, 0.3697, 0.5404], ["Lu", 0.5098, 0.5679, 0.8451], ["Lu", 0.7685, 0.4203, 0.6524], ["O", 0.5348, 0.7157, 0.45], ["O", 0.2967, 0.4144, 0.1755], ["O", 0.5864, 0.2926, 0.0453], ["Ta", 0.1123, 0.3639, 0.2559], ["O", 0.6635, 0.9315, 0.9652], ["Ta", 0.6205, 0.867, 0.8172], ["Ta", 0.6191, 0.1651, 0.6531], ["O", 0.0819, 0.4253, 0.0995], ["O", 0.6801, 0.0653, 0.4961], ["O", 0.0571, 0.7295, 0.7101], ["O", 0.0898, 0.7089, 0.1441], ["O", 0.053, 0.1787, 0.7209], ["O", 0.5773, 0.4579, 0.2514], ["Ta", 0.8324, 0.6463, 0.4709], ["Lu", 0.947, 0.5666, 0.0835], ["O", 0.227, 0.5667, 0.9783], ["O", 0.3212, 0.6602, 0.7767], ["O", 0.1654, 0.2048, 0.2436], ["Lu", 0.9039, 0.0416, 0.761], ["O", 0.6017, 0.2349, 0.8141], ["O", 0.5213, 0.7773, 0.6918], ["O", 0.2877, 0.1277, 0.8362], ["O", 0.8552, 0.7463, 0.0594], ["O", 0.1408, 0.4868, 0.7514], ["Lu", 0.4625, 0.3112, 0.2059], ["O", 0.9249, 0.0997, 0.3741], ["O", 0.2205, 0.6852, 0.5289], ["O", 0.7991, 0.4333, 0.0715], ["O", 0.4705, 0.491, 0.6623], ["O", 0.4037, 0.5039, 0.4388], ["O", 0.4287, 0.2125, 0.6697], ["Ta", 0.4265, 0.2164, 0.8693], ["O", 0.4833, 0.08, 0.9549], ["Lu", 0.8615, 0.7256, 0.8139], ["O", 0.5681, 0.005, 0.7013], ["Ta", 0.1163, 0.8448, 0.5809], ["O", 0.4588, 0.9712, 0.4533], ["O", 0.4491, 0.6248, 0.0277], ["O", 0.8788, 0.3573, 0.835], ["O", 0.8069, 0.6308, 0.6408], ["Ta", 0.1596, 0.6482, 0.8269], ["Lu", 0.4991, 0.6265, 0.2851], ["Ta", 0.3121, 0.7157, 0.0612], ["Lu", 0.1273, 0.5019, 0.551], ["O", 0.4261, 0.2495, 0.3979], ["Lu", 0.2395, 0.1318, 0.6462], ["O", 0.4675, 0.1096, 0.2051], ["O", 0.2547, 0.3442, 0.5762], ["O", 0.3874, 0.3987, 0.8875], ["O", 0.7656, 0.4893, 0.4568], ["Lu", 0.7618, 0.4159, 0.2711], ["O", 0.6724, 0.4552, 0.83], ["Ta", 0.7638, 0.0891, 0.3495], ["O", 0.157, 0.4941, 0.3606]]}, "structure_after_r2scan": {"lattice_angstrom": [[10.809, -0.002, 0.075], [-0.002, 10.935, -0.295], [0.075, -0.295, 11.083]], "sites_fractional": [["O", 0.9797, 0.6324, 0.8993], ["Ta", 0.3825, 0.0662, 0.3518], ["O", 0.9442, 0.9016, 0.9042], ["O", 0.6097, 0.7269, 0.8587], ["Ta", 0.0323, 0.337, 0.7642], ["Ta", 0.026, 0.8509, 0.0449], ["O", 0.1762, 0.7852, 0.9481], ["O", 0.3918, 0.8464, 0.0253], ["O", 0.2883, 0.9659, 0.2428], ["O", 0.626, 0.7454, 0.2092], ["Lu", 0.6516, 0.0795, 0.0695], ["O", 0.781, 0.8196, 0.4141], ["Ta", 0.7862, 0.7887, 0.2247], ["O", 0.2378, 0.0919, 0.4469], ["Ta", 0.2501, 0.3864, 0.005], ["Lu", 0.4122, 0.6657, 0.5922], ["Lu", 0.0958, 0.0213, 0.2935], ["O", 0.7938, 0.1682, 0.9515], ["Lu", 0.6106, 0.8845, 0.5442], ["O", 0.1209, 0.9898, 0.0802], ["O", 0.9483, 0.3435, 0.2951], ["Lu", 0.3226, 0.0279, 0.0622], ["O", 0.1354, 0.305, 0.9039], ["O", 0.793, 0.1884, 0.6839], ["O", 0.3251, 0.6992, 0.2407], ["O", 0.9884, 0.6582, 0.4783], ["O", 0.9609, 0.4079, 0.6202], ["O", 0.1041, 0.8644, 0.4073], ["O", 0.8492, 0.6281, 0.2697], ["O", 0.7257, 0.9736, 0.2271], ["Lu", 0.1479, 0.6862, 0.3295], ["O", 0.229, 0.9359, 0.6377], ["O", 0.7361, 0.9002, 0.7352], ["O", 0.3453, 0.2273, 0.0258], ["O", 0.9505, 0.8934, 0.2039], ["O", 0.7111, 0.2248, 0.2671], ["O", 0.9685, 0.9239, 0.6318], ["O", 0.6179, 0.3263, 0.5601], ["Ta", 0.7282, 0.3303, 0.9461], ["Ta", 0.4228, 0.3727, 0.5384], ["Lu", 0.5003, 0.5606, 0.8532], ["Lu", 0.7648, 0.4437, 0.6539], ["O", 0.5737, 0.7002, 0.4714], ["O", 0.2953, 0.4076, 0.1731], ["O", 0.5919, 0.2807, 0.0449], ["Ta", 0.1111, 0.3572, 0.2551], ["O", 0.6919, 0.9197, 0.9601], ["Ta", 0.5785, 0.9018, 0.8277], ["Ta", 0.6279, 0.1783, 0.645], ["O", 0.0782, 0.4163, 0.1006], ["O", 0.6805, 0.0733, 0.4952], ["O", 0.0811, 0.7069, 0.6923], ["O", 0.098, 0.7043, 0.1389], ["O", 0.0534, 0.1721, 0.7103], ["O", 0.5779, 0.4575, 0.2504], ["Ta", 0.8174, 0.6616, 0.4823], ["Lu", 0.95, 0.5639, 0.071], ["O", 0.2211, 0.5585, 0.9766], ["O", 0.3252, 0.6553, 0.7808], ["O", 0.1754, 0.1999, 0.2456], ["Lu", 0.8923, 0.0404, 0.7723], ["O", 0.6055, 0.2471, 0.8136], ["O", 0.4969, 0.8158, 0.6875], ["O", 0.2996, 0.1097, 0.8213], ["O", 0.8473, 0.7432, 0.0603], ["O", 0.1417, 0.4802, 0.7544], ["Lu", 0.4647, 0.3069, 0.2038], ["O", 0.9297, 0.1023, 0.3749], ["O", 0.231, 0.6884, 0.5146], ["O", 0.7991, 0.4315, 0.0753], ["O", 0.4773, 0.496, 0.6622], ["O", 0.4072, 0.5056, 0.4406], ["O", 0.4293, 0.2288, 0.6673], ["Ta", 0.4322, 0.207, 0.8615], ["O", 0.5008, 0.0523, 0.9338], ["Lu", 0.809, 0.7503, 0.8544], ["O", 0.5532, 0.032, 0.7003], ["Ta", 0.1082, 0.8387, 0.5767], ["O", 0.4711, 0.9586, 0.4347], ["O", 0.442, 0.6029, 0.0403], ["O", 0.8891, 0.3657, 0.8488], ["O", 0.7945, 0.6485, 0.651], ["Ta", 0.1565, 0.6473, 0.8285], ["Lu", 0.5012, 0.626, 0.3011], ["Ta", 0.3106, 0.7067, 0.0699], ["Lu", 0.1187, 0.5172, 0.5584], ["O", 0.4359, 0.2449, 0.3956], ["Lu", 0.2419, 0.1319, 0.6389], ["O", 0.4733, 0.1023, 0.1927], ["O", 0.2512, 0.3512, 0.5698], ["O", 0.3882, 0.3856, 0.8841], ["O", 0.7673, 0.4983, 0.4592], ["Lu", 0.767, 0.4202, 0.2721], ["O", 0.6798, 0.4671, 0.8422], ["Ta", 0.767, 0.0934, 0.348], ["O", 0.146, 0.4905, 0.3662]]}, "run_times": ["r²SCAN and HSE06 on the channel's crystal in our DFT code (8 atoms): 44 s on 16 vCPUs (Intel Xeon).", "melt, quench and vibrations of the glass with PET-MAD, 6 runs (96 atoms): 1,146 to 2,656 s each on 4 vCPUs (AMD EPYC, Intel Xeon).", "r²SCAN relaxation of the glass in our DFT code, 6 runs (96 atoms): 163 to 670 s each on 16 vCPUs (AMD EPYC, Intel Xeon).", "levels of the glass in our DFT code, once with HSE06 and twice with dielectric-dependent PBE0, 6 runs (96 atoms): 315 to 1,113 s each on 16 vCPUs (AMD EPYC, Intel Xeon).", "melt and quench of the insulator on the channel with PET-MAD, 10 runs (224 atoms): 514 to 1,207 s each on 16 vCPUs (AMD EPYC, Intel Xeon).", "r²SCAN relaxation of the stack in our DFT code, 10 runs (224 atoms): 328 to 553 s each on 16 vCPUs (AMD EPYC, Intel Xeon)."]}